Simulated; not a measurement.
{"formula": "KCu2NbSe4", "space_group": "Ama2", "property": "point defect", "of": {"defect": "Cu on Nb's site"}, "method": {"name": "r²SCAN+rVV10 supercell at one k-point, searched from several starting structures in PBEsol, corrected for its size, and set against HSE06's band edges", "program": "VASP 6.6.1, with our DFT code for the band edges and the permittivity, and pydefect 0.10.1 for the correction"}, "notes": ["Charges from +2 to −4 were calculated, in a supercell of 48 atoms whose images lie 9.5 Å apart. There, at one mean-value k-point, away from Γ, VASP relaxed 27 defect structures with PBEsol, and then, with r²SCAN+rVV10, the best at each charge that the defect held. A relaxation stops, often at its first step in the second functional, once it is predicted to gain under 4 meV more in the first or 8 meV in the second, and that gain is counted. One that runs out of steps may have up to 50 meV left. The size correction (after Kumagai and Oba) uses a static permittivity of 8.4 to 14.1 by axis.", "The remaining notes are on the crystal's structure and ground state.", "r²SCAN+rVV10 puts Cu's and Ag's filled d levels too high, so such a compound's gap is typically 0.6 to 1.1 eV too narrow, and can close."], "structure": {"cell": {"a": 7.62, "b": 18.814, "c": 5.639}, "sites": [["K", "4b", 0.25, 0.1822, 0], ["Cu", "4a", 0, 0, 0.2634], ["Cu", "4b", 0.25, 0.3929, 0.2453], ["Nb", "4b", 0.25, 0.3895, 0.7454], ["Se", "4b", 0.25, 0.2868, 0.4904], ["Se", "4b", 0.25, 0.4972, 0.4972], ["Se", "8c", 0.0089, 0.1076, 0.4964]], "relaxed_in": "r²SCAN+rVV10", "starting_structure": "a measured one from the Crystallography Open Database"}, "values": {"host_band_gap_eV": 2.21, "stable_charges": null, "transition_levels": [{"charges": "+1/0", "above_valence_band_eV": null, "below_conduction_band_eV": null}, {"charges": "0/-1", "above_valence_band_eV": null, "below_conduction_band_eV": null}, {"charges": "-1/-2", "above_valence_band_eV": null, "below_conduction_band_eV": null}, {"charges": "-2/-3", "above_valence_band_eV": 2.03, "below_conduction_band_eV": 0.18}], "formation_energy_with_fermi_level_at_valence_band_top_eV": {"+1": null, "0": null, "-1": null, "-2": 3.63, "-3": 5.67, "-4": 8.13}, "formation_energy_with_fermi_level_in_mid_gap_eV": null, "growth_for_these_energies": {"favours_the_defect": "most", "chemical_potentials_from_elements_at_0_K_eV": {"Cu": -0.35, "Nb": -3.4}, "in_equilibrium_with": ["solid CuSe₂ from the Materials Project", "solid KCu₂Se₂ from the Materials Project"]}, "opposite_growth": {"chemical_potentials_from_elements_at_0_K_eV": {"Cu": 0.0, "Nb": -1.76}, "in_equilibrium_with": ["elemental Cu", "solid KNb₂Se₄ (structure by analogy)"], "adds_to_formation_energy_eV": 1.29}, "unpaired_electrons": {"+1": null, "0": null, "-1": null, "-2": 2, "-3": 1}}, "ground_state": {"method": "r²SCAN+rVV10", "program": "our DFT code", "energy_above_hull_meV_per_atom": 0, "magnetic_order": "none"}, "notes_on_the_results": {"notes": ["Aligned by the mean electrostatic potential, HSE06's valence-band top lies 0.42 eV below r²SCAN+rVV10's, and its conduction-band bottom 0.21 eV above r²SCAN+rVV10's, whose gap is 1.59 eV with the supercell's settings. Unless it is said below, a deep level stays put while those edges move, so its depth changes by that edge's shift.", "At a charge of −3, with one unpaired electron and 55% of the atoms' spin on two Cu and one Se, it has 4 Se at 2.43 to 2.76 Å and 4 Cu at 2.63 to 2.82 Å, where Nb had 4 Se at 2.41 to 2.46 Å and 4 Cu at 2.82 Å. At a charge of −2, with two unpaired electrons and 63% of the atoms' spin on one Cu and four Se, it has 4 Se at 2.40 to 2.52 Å and 4 Cu at 2.62 to 2.85 Å, where Nb had 4 Se at 2.41 to 2.46 Å and 4 Cu at 2.82 Å. At a charge of −1, with three unpaired electrons, it has 4 Se at 2.36 to 2.47 Å and 4 Cu at 2.76 Å, where Nb had 4 Se at 2.41 to 2.46 Å and 4 Cu at 2.82 Å. At a charge of 0, with two unpaired electrons and 80% of the atoms' spin on three Cu and four Se, it has 4 Se at 2.34 to 2.45 Å and 4 Cu at 2.71 to 2.85 Å, where Nb had 4 Se at 2.41 to 2.46 Å and 4 Cu at 2.82 Å. At a charge of +1, with one unpaired electron and 58% of the atoms' spin on one Se and three Cu, it has 4 Se at 2.31 to 2.41 Å and 4 Cu at 2.44 to 2.86 Å, where Nb had 4 Se at 2.41 to 2.46 Å and 4 Cu at 2.82 Å, and lies 0.5 Å off the site, and one Se atom has moved 1.1 Å off its site, and two Se have formed a bond of 2.55 Å.", "The following capture's numbers are only for information, and aren't settled, since the energy of one of its two charges isn't. At a charge of −2 the defect can capture a hole from the valence-band top, which frees 1.38 eV. The atoms then move, by 3.0 amu^½ Å in mass-weighted distance, and give 0.24 eV to phonons, so the emission peaks at 1.14 eV. Of that relaxation, 0.12 eV is the correction for the cell's size, mostly for the ions' polarisation beyond it. The motion and its forces are only those within the cell. By the forces that set off that motion, the phonons' mean energy is 17 meV. That makes the band 0.15 eV wide at half its height in the cold, and 0.27 eV at 300 K. The classical barrier to capture and the Huang–Rhys factor are too sensitive to the small forces that were left on the initial structure to be given. Any error in HSE06's gap passes into these energies. Stiff modes rule the phonons' mean energy, so a Huang–Rhys factor made from it would be a lower bound. This isn't the light of a transition within Cu's own d or f shells, which wasn't calculated. In our tests in GaN, this method's emission peaks were 0.15 to 0.9 eV too low.", "Where Cu has a partly filled d or f shell, its levels are less sure, since r²SCAN misplaces such a shell. The spin isn't settled, since with three unpaired electrons the charge of +1 lies only about 0.12 eV higher than with one; and with no unpaired electrons the charge of 0 lies only about 0.08 eV higher than with two; and with one unpaired electron the charge of −1 lies only about 0.04 eV higher than with three. That near the conduction-band bottom, and at so high a charge, (−2/−3) may not lie in the gap at all, given the error of the correction for the cell's size.", "This method gives each carrier all of its band edge's move from r²SCAN to HSE06, or none of it, though a carrier may really take a part. Carriers that several atoms near the defect share are given none, which may leave the calculated state too low at a charge of +2, +1, 0 and −1. So the energy at a charge of +2, +1, 0 or −1 turns on that, and isn't settled. That leaves the list of stable charges, the formation energy in mid-gap and the levels (+1/0), (0/−1) and (−1/−2) unsettled.", "With the Fermi level near enough to the conduction-band bottom its energy is below zero, so it would form until it had pushed the Fermi level back.", "At a charge of −4, where it isn't stable, the last carriers may be the band's own, which only so small a cell holds near the defect. The size correction reaches 2.8 eV, so the energy at a charge of −3 and −4 is less sure. The level (−2/−3) lies inside r²SCAN's own conduction band, and would leave the gap if it moved with that edge to HSE06's. Each charge's spin was chosen at a k-point that splits degenerate levels, and in PBEsol unless another came close there, so a higher one may be the true one. Only the nearest neighbours are listed, so longer bonds may be left out.", "With two or more holes, this defect may have a lower structure than the search found, since the atoms around it can then bond or move in more ways than were tried. So the values that this is likeliest to change aren't given, and the others are for the structures that were found."], "on_the_method": {"known_error": "This sort of defect wasn't checked systematically, but donors' levels deeper than 0.1 eV were 0.4 eV from measured ones on average, and anion vacancies' 0.6 eV; formation energies were 0.5 eV off for Schottky and Frenkel pairs, nearly all in halides, and a like calculation of neutral oxygen vacancies was 0.8 eV off."}}, "run_times": {"this_property": ["Our DFT code, r²SCAN single point, 2 runs (16 atoms): 21 s (24 k-points) and 43 s (120 k-points) on 4 vCPUs (AMD EPYC).", "Our DFT code, r²SCAN single point with band energies (16 atoms, 24 k-points, bands at 50 k-points): 20 s on 16 vCPUs (AMD EPYC).", "Our DFT code, r²SCAN single point with band energies (16 atoms, 24 k-points, bands at 18 k-points): 38 s on 4 vCPUs (AMD EPYC).", "Our DFT code, HSE06 single point with band energies (16 atoms, 36 k-points, bands at 3 k-points): 4.2 min on 16 vCPUs (AMD EPYC).", "Our DFT code, r²SCAN single point with band energies (16 atoms, 48 k-points, bands at 4 k-points): 33 s on 4 vCPUs (Intel Xeon).", "Our DFT code, r²SCAN DFPT Γ-point phonons, permittivity and Born charges with their ground state (16 atoms, 48 k-points, further k-points of its own for the field's response): 1.9 min on 16 vCPUs (AMD EPYC).", "Our DFT code, r²SCAN DFPT Γ-point phonons with their ground state (16 atoms, 162 k-points): 2.4 min on 16 vCPUs (AMD EPYC).", "pydefect, finite-size charge corrections, 48 runs: 2 to 5 s each on 4 vCPUs, summing to 2.6 min.", "Its runs, timed or not, include those on the perfect crystal, and any on an element, but not those behind its hull of competing phases."]}}